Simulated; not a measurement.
{"formula": "CuMgP2O7", "space_group": "P-1", "property": "lattice thermal conductivity", "of": {"temperature_K": 300}, "method": {"name": "the phonons' Boltzmann equation with three-phonon, four-phonon and isotope scattering but none by spins, and wave-like tunnelling between branches, on forces from r²SCAN", "program": "The DFT code, phono3py 4.13 and FourPhonon 1.3, with our own scripts for the force constants", "known_error": "In our test of r²SCAN near 300 K on 44 crystals that are bonded in three dimensions, it lay typically 13% above single crystals' measured values and 50% above polycrystals', and one in ten was off by a factor of 2. None of those was a metal or a magnet, or held hydrogen."}, "notes": ["The crystal is taken as perfectly ordered, and any mixing of its elements on one kind of site, as in a solid solution, would usually lower the conductivity, and greatly if their masses differ widely.", "The conductivity is a mean over directions, for the perfect lattice as it is at 0 K, whether or not that survives to this temperature.", "The force constants were fitted to the forces in 70 randomly displaced supercells, with Born charges found by perturbation theory with PBEsol+U, on the crystal as relaxed in that, with a U of 7 eV on Cu.", "The forces are those of the antiferromagnetic state that was calculated, at 0 K. Heat that the spins carry is left out, and so is their scattering of phonons. That scattering would lower the lattice's part, above all where the spins are disordered. In our test at 300 K, MnF₂, MnO and MnTe, and NiO and Fe₂O₃ with a U, came out at 0.7 to 1.4 times their measured conductivities, but Cr₂O₃ at 3.4 times.", "The strongest bonds set the cubic forces' share, which says little of a loosely held atom.", "The carriers' medians are weighted by the heat that each mode carries, and that of the free path needn't be the product of the other two. These medians follow whichever modes still carry the heat, so more scattering can raise them.", "Branches are counted from the lowest at each wavevector.", "The phonons' mesh has 315 wavevectors, and a listed mode's share of the heat is that of all its equivalent wavevectors together. The modes nearest Γ also stand for the longer waves that the mesh misses, so their shares, and those of the lowest frequencies, depend on the mesh.", "Tunnelling between branches is in the conductivity, and is left out of the shares of the heat and of the medians.", "An element's sites are numbered in the order in which the structure lists them.", "The heat capacity and the diffusivity too are the vibrations' alone.", "Wavevectors q are in the reciprocal axes of the conventional cell.", "The remaining notes are on the crystal's structure and ground state.", "r²SCAN can choose the wrong magnetic order, or give one to a crystal that really has none."], "caution": "The crystal's structure or ground state is in some doubt; see the notes after the results.", "structure": {"cell": {"a": 5.335, "b": 6.338, "c": 7.427, "alpha": 81.4, "beta": 88.22, "gamma": 71.82}, "sites": [["Cu", "2i", 0.2262, 0.3403, 0.3194], ["Mg", "2i", 0.1686, 0.8422, 0.8544], ["P", "2i", 0.2703, 0.3026, 0.8781], ["P", "2i", 0.3228, 0.8099, 0.4107], ["O", "2i", 0.1009, 0.1513, 0.9283], ["O", "2i", 0.1024, 0.5485, 0.8217], ["O", "2i", 0.1484, 0.0458, 0.3309], ["O", "2i", 0.2023, 0.6298, 0.3903], ["O", "2i", 0.4046, 0.2282, 0.6928], ["O", "2i", 0.4074, 0.8045, 0.608], ["O", "2i", 0.4751, 0.2805, 0.0197]], "relaxed_in": "r²SCAN", "starting_structure": "a calculated one from the Materials Project"}, "values": {"conductivity_W_per_m_K": 4.9, "conductivity_by_axis_W_per_m_K": {"a": 4.9, "b": 5.3, "c": 4.0}, "principal_conductivities_W_per_m_K": [3.4, 5.0, 6.2], "isotopically_pure_conductivity_W_per_m_K": 4.9, "conductivity_in_100_nm_grains_W_per_m_K": 3.5, "conductivity_by_axis_within_one_100_nm_grain_W_per_m_K": {"a": 3.4, "b": 3.9, "c": 2.9}, "frequency_below_which_heat_is_carried_in_100_nm_grains_cm-1": {"50%": 95, "90%": 274}, "percent_of_heat_by_the_lowest_three_branches_in_100_nm_grains": 50, "lattice_thermal_diffusivity_mm2_per_s": 1.9, "isochoric_heat_capacity_MJ_per_m3_K": 2.5, "heat_carriers": {"median_free_path_nm": 33, "median_speed_km_per_s": 3.6, "median_lifetime_ps": 7.3, "percent_of_heat_capacity_that_carries_half_the_heat": 0.5}, "frequency_below_which_heat_is_carried_cm-1": {"50%": 69, "90%": 225}, "percent_of_heat_by_frequency_cm-1": {"0 to 50": 30, "50 to 100": 37, "100 to 150": 14, "150 to 200": 7, "200 to 250": 4, "250 to 300": 3, "300 to 350": 1, "over 350": 4}, "percent_of_heat_by_branch": {"1": 24, "2": 23, "3": 16, "4": 7, "5": 4, "6": 3, "7 to 66": 23}, "modes_that_carry_the_most_heat": [{"branch": 1, "at": "q = (0, 1/7, 0)", "equivalent_wavevectors": 2, "frequency_cm-1": 27, "speed_km_per_s": 3.5, "lifetime_ps": 74, "percent_of_heat": 3.9}, {"branch": 3, "at": "q = (1/9, 0, 0)", "equivalent_wavevectors": 2, "frequency_cm-1": 57, "speed_km_per_s": 8.3, "lifetime_ps": 14, "percent_of_heat": 3.6}, {"branch": 1, "at": "q = (1/9, 0, 0)", "equivalent_wavevectors": 2, "frequency_cm-1": 30, "speed_km_per_s": 4.2, "lifetime_ps": 45, "percent_of_heat": 3.1}, {"branch": 2, "at": "q = (0, 1/7, 0)", "equivalent_wavevectors": 2, "frequency_cm-1": 39, "speed_km_per_s": 5.1, "lifetime_ps": 26, "percent_of_heat": 2.9}, {"branch": 1, "at": "q = (0, 0, 1/5)", "equivalent_wavevectors": 2, "frequency_cm-1": 31, "speed_km_per_s": 3.6, "lifetime_ps": 41, "percent_of_heat": 2.9}, {"branch": 2, "at": "q = (1/9, 1/7, 0)", "equivalent_wavevectors": 2, "frequency_cm-1": 38, "speed_km_per_s": 4.6, "lifetime_ps": 28, "percent_of_heat": 2.6}, {"branch": 2, "at": "q = (1/9, 0, −1/5)", "equivalent_wavevectors": 2, "frequency_cm-1": 42, "speed_km_per_s": 3.7, "lifetime_ps": 45, "percent_of_heat": 2.6}, {"branch": 3, "at": "q = (0, 1/7, 0)", "equivalent_wavevectors": 2, "frequency_cm-1": 69, "speed_km_per_s": 8.1, "lifetime_ps": 8.9, "percent_of_heat": 2.5}], "heat_capacity_weighted_anharmonic_linewidth_percent_of_frequency": 1.9, "cubic_forces_at_classical_thermal_displacements_percent_of_harmonic": 13, "four_phonon_percent_of_heat_carrying_phonons_scattering": 15, "tunnelling_percent_of_conductivity": 10}, "ground_state": {"method": "r²SCAN", "program": "dft", "energy_above_hull_meV_per_atom": 0, "magnetic_order": "antiferromagnetic"}, "notes_on_the_results": {"notes": ["The direction of the lowest principal value lies 33° from c.", "The conductivity would be 19% higher without four-phonon scattering, and unchanged in the relaxation-time approximation.", "Our own correction for the longest sound waves, which phono3py's mesh samples poorly, gives 16% of the conductivity.", "The grains' walls are taken to scatter every phonon. The conductivity in grains includes 0.49 W/(m K) of tunnelling, which was calculated again with the walls' scattering added to the modes' widths. The values by axis within one grain include tunnelling.", "Tunnelling isn't calculated again for the mean values without four-phonon scattering and with one isotope of each element, but is held at 0.48 W/(m K).", "By the fitted force constants, the lowest optical mode at Γ is 93 cm⁻¹, with 59% of its kinetic energy on Cu and 32% on O (18% on O7); and the lowest mode of the waves that double the cell, at q = (0, 0, 1/2), is 71 cm⁻¹, with 51% of its kinetic energy on Cu, 33% on O and 11% on P. A mode can be low because its atoms are heavy, so these shares needn't show which atom is held most loosely.", "A separate calculation of its harmonic spectrum, by frozen waves, found no imaginary mode at its own wavevectors.", "The remaining notes are on the crystal's structure and ground state.", "Learned potentials relaxed some other structures of this formula and put them higher, and DFT didn't calculate them, so one may still be lower.", "Without a U, the gap in r²SCAN of a compound with moments on an open d shell can be several times too narrow."]}, "run_times": {"this_property": ["Drawing of randomly displaced supercells: 8 s on 4 vCPUs (AMD EPYC).", "r²SCAN single point, 74 runs (spin-polarised): from 29 s (220 atoms, 2 k-points) to 3.0 min (220 atoms, 9 k-points) on 16 vCPUs (AMD EPYC), summing to 92 min.", "PBEsol+U single point, 3 runs (44 atoms, spin-polarised): from 12 s (24 k-points) to 34 s (96 k-points) on 16 vCPUs (AMD EPYC), summing to 61 s.", "PBEsol+U search for the lowest filling of the orbitals (44 atoms, 8 k-points, spin-polarised, light settings): 66 s on 4 vCPUs (AMD EPYC).", "PBEsol+U relaxation (44 atoms, 24 k-points, spin-polarised, 8 steps): 35 s on 16 vCPUs (AMD EPYC).", "PBEsol+U single point with band energies, 3 runs (44 atoms, 96 k-points, spin-polarised): from 36 s (bands at 15 k-points) to 70 s (bands at 91 k-points) on 16 vCPUs (AMD EPYC), summing to 2.7 min.", "PBEsol+U DFPT permittivity and Born charges with their ground state (44 atoms, 40 k-points, further k-points of its own for the field's response, spin-polarised): 2.4 min on 16 vCPUs (AMD EPYC).", "phono3py and FourPhonon, phonon Boltzmann transport with three-phonon scattering and randomly sampled four-phonon processes, after a fit of force constants to given forces (22 atoms, 315 three-phonon q-points): 18 min on 16 vCPUs (AMD EPYC).", "Together these used 31 vCPU-hours."]}}